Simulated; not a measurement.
{"formula": "Ca2LuNbO6", "space_group": "P2_1/c", "property": "Seebeck coefficient against doping and temperature", "of": {"carriers": "holes"}, "method": {"name": "Boltzmann equation at a constant relaxation time, on HSE06's bands with spin–orbit coupling, as our own script fitted them to its levels and r²SCAN's", "program": "The DFT code and BoltzTraP2 26.3.1", "known_error": "In our only tests with gaps over 1 eV in r²SCAN, on three oxides and TiCoSb, whose gaps reach 2.2 eV, it fell short of all 14 measured coefficients, typically by a third."}, "notes": ["BoltzTraP2 interpolated the bands from 215 k-points that symmetry leaves distinct, and misses further points near the edges by about 2 meV.", "Each mass is that of one parabolic band with as many holes and the same conductivity or Seebeck coefficient.", "The values without an axis are for grains of all orientations side by side. In so low a symmetry the axes are the conductivity's principal ones, which are found anew at each doping and temperature.", "While one sign of carrier conducts, the coefficient depends on how the relaxation time changes with energy, and not on its length. The second set of values has scattering in proportion to the density of states, which in doped crystals missed measurements by more, nearly always falling short, and sometimes had the wrong sign.", "Doping only moves the Fermi level in the static crystal's bands, which is crude at 10²¹ per cm³. Phonon drag and polarons are left out, and whether the crystal can be so doped or so heated isn't calculated.", "The remaining notes are on the crystal's structure and ground state.", "In a wide-gap oxide of Ti, V, Nb, Ta, Mo or W, the gap in r²SCAN is typically 0 to 15% below the measured edge of absorption, by our tests."], "caution": "Some of these results are doubtful; see the notes after them.", "structure": {"cell": {"a": 5.552, "b": 5.766, "c": 9.719, "beta": 124.76}, "sites": [["Ca", "4e", 0.2623, 0.054, 0.7477], ["Lu", "2a", 0, 0, 0], ["Nb", "2d", 0.5, 0, 0.5], ["O", "4e", 0.1546, 0.0432, 0.2634], ["O", "4e", 0.2637, 0.6876, 0.0538], ["O", "4e", 0.3785, 0.213, 0.0617]], "relaxed_in": "r²SCAN", "starting_structure": "a calculated one from the Open Quantum Materials Database"}, "values": {"net_doping_per_cm3": [1e+18, 1e+19, 1e+20, 1e+21], "seebeck_coefficient_microvolt_per_K": {"300 K": [703, 506, 317, 162], "600 K": [820, 622, 424, 232], "900 K": [861, 663, 465, 268]}, "seebeck_coefficient_with_scattering_by_density_of_states_microvolt_per_K": {"300 K": [550, 353, 166, 23], "600 K": [702, 504, 307, 124], "900 K": [774, 576, 378, 187]}, "seebeck_coefficient_by_axis_microvolt_per_K": {"best conducting": {"300 K": [685, 487, 297, 138], "600 K": [795, 596, 399, 206], "900 K": [838, 639, 441, 244]}, "second": {"300 K": [738, 540, 353, 220], "600 K": [867, 668, 470, 274], "900 K": [895, 697, 498, 300]}, "third": {"300 K": [764, 568, 382, 194], "600 K": [847, 648, 450, 256], "900 K": [879, 681, 482, 284]}}, "conductivity_over_relaxation_time_1e18_per_ohm_m_s": {"300 K": [0.01, 0.1, 0.97, 7.2], "600 K": [0.0052, 0.052, 0.51, 4.6], "900 K": [0.0035, 0.035, 0.35, 3.3]}, "conductivity_over_relaxation_time_by_axis_1e18_per_ohm_m_s": {"best conducting": {"300 K": [0.022, 0.22, 2.1, 14], "600 K": [0.0092, 0.092, 0.91, 7.9], "900 K": [0.0057, 0.057, 0.56, 5.2]}, "second": {"300 K": [0.0044, 0.043, 0.42, 3.9], "600 K": [0.0034, 0.034, 0.34, 3.3], "900 K": [0.0028, 0.028, 0.28, 2.8]}, "third": {"300 K": [0.0043, 0.042, 0.41, 3.6], "600 K": [0.0028, 0.028, 0.28, 2.7], "900 K": [0.0022, 0.022, 0.22, 2.1]}}, "fermi_level_below_the_valence_band_top_eV": {"300 K": [-0.13, -0.07, -0.01, 0.06], "600 K": [-0.36, -0.25, -0.13, 0.0], "900 K": [-0.62, -0.44, -0.26, -0.07]}, "conductivity_mass_in_electron_masses": {"300 K": [2.7, 2.7, 2.9, 3.9], "600 K": [5.5, 5.5, 5.5, 6.1], "900 K": [7.9, 7.9, 8.0, 8.4]}, "seebeck_mass_in_electron_masses": {"300 K": [5.1, 5.1, 5.4, 6.8], "600 K": [6.3, 6.3, 6.3, 6.3], "900 K": [5.8, 5.8, 5.7, 5.6]}, "highest_power_factor_over_relaxation_time_1e10_W_per_m_K2_s": {"300 K": 19, "600 K": 25, "900 K": 24}, "doping_at_that_power_factor_per_cm3": {"300 K": 1e+21, "600 K": 1e+21, "900 K": 1e+21}, "seebeck_coefficient_at_that_power_factor_microvolt_per_K": {"300 K": 162, "600 K": 232, "900 K": 268}, "gap_of_these_bands_eV": 4.98}, "ground_state": {"method": "r²SCAN", "program": "dft", "energy_above_hull_meV_per_atom": 0, "magnetic_order": "none"}, "notes_on_the_results": {"notes": ["The bands are r²SCAN's, corrected by a fit to HSE06's own levels at 62 k-points. Near the edges the fit misses a point that is left out of it by about 21 meV, on average.", "The bands have a gap of 4.98 eV, against a gap of 3.60 eV in r²SCAN with spin–orbit coupling.", "Within 0.3 eV of their top, the valence bands have maxima at Γ (one valley), at the zone-boundary point k = (0.5, 0, 0) (one valley, 0.07 eV lower), at Γ (one valley, 0.08 eV lower), at the zone-boundary point k = (0, 0.5, 0.5) (one valley, 0.08 eV lower) and further off at other points. Here k is in the reciprocal axes of the conventional cell. Near the valence band's top the fit misses one of HSE06's own levels by 56 meV, so a valley there may be only the fit's, and the holes' masses and coefficients may be well off. Valleys with a barrier of under 15 meV between them count as one.", "The highest power factor is sought among the dopings of 10¹⁷ to 10²¹ per cm³ that give the coefficient the carriers' own sign, and leave the Fermi level within 0.5 eV of the gap. At 300, 600 and 900 K it is still rising at one of those limits.", "The remaining notes are on the crystal's structure and ground state.", "Learned potentials relaxed some other structures of this formula and put them higher, and DFT didn't calculate them, so one may still be lower."]}, "run_times": {"this_property": ["r²SCAN+SOC single point with band energies, 6 runs (20 atoms, 36 k-points): from 11 s (bands at 8 k-points) to 88 s (bands at 73 k-points) on 16 vCPUs, summing to 4.8 min.", "Gaussian-process model of a hybrid's correction to the bands, 5 runs: 2 to 4 s each on 4 vCPUs (AMD EPYC), summing to 12 s.", "HSE06+SOC single point with band energies, 8 runs (20 atoms, 18 k-points, light settings): from 46 s to 2.2 min (both of those: bands at 6 k-points) on 32 vCPUs, summing to 14 min.", "BoltzTraP2, band interpolation and Boltzmann transport (20 atoms, 26 bands, 215 irreducible k-points): 10 s on 4 vCPUs (AMD EPYC).", "BoltzTraP2, band interpolation and search for valleys (20 atoms, 26 bands, 215 irreducible k-points): 4 s on 4 vCPUs (AMD EPYC).", "Together these used 8.8 vCPU-hours."]}}